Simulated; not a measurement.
{"series": "Guests put into the same voids of amorphous Ti₃₇Al₂₇C₃₆, in which only the guest changes", "guest": "Nb", "host": "amorphous Ti₃₇Al₂₇C₃₆", "what": "One extra Nb atom, put in turn into each cell's roomiest void and the roomiest that lies 4.5 Å or more from that, and the lowest way that was found out of the place in which it comes to rest. That can be the site of a host atom, which it has pushed away. These are single hops, often uphill or with neighbours moving too, and not a path across the film.", "method": "Plane-wave PAW DFT in our DFT code, in neutral cells at the host's own lattice, with a Gaussian smearing of 0.1 eV and no vibrational terms. r²SCAN relaxed the atoms to about 0.025 eV/Å, and ran climbing-image elastic bands to 0.06, at the one k-point (¼, ¼, ¼) and without the program's default test that a top has only one unstable direction. Its energies are single points with a search for lower electronic states, on a shifted 2×2×2 mesh, with a smooth cutoff centred on 510 eV, and are extrapolated to no smearing. PBEsol and RPBE have the same structures, scaled to the host's volume in that functional, with no relaxation or search of their own, so a very low barrier can come out negative. They start from r²SCAN's state, or for a foreign guest from V to Ni afresh, with a moment on it.", "search": "The learned potential PET-MAD-S 1.6 let the guest fall, up to six times, to any lower state that it found within 2 Å or behind a barrier under 0.3 eV. It then pulled it in up to 16 directions until it rested in a well 2 Å or more away, and relaxed up to six of those paths. r²SCAN ran up to four of the lowest. From r²SCAN's start, another learned potential then made bands to up to 32 points around the guest, and r²SCAN ran up to three of the lowest. Where r²SCAN met a lower start, both searches proposed again from there, for up to six rounds in all. r²SCAN's lowest band from the last start that moves the guest 1.8 Å or more is given, with any that ends in a well preferred. In 1 of the voids a like guest's result pointed to a much lower path or site, so its path, or its whole structure with this guest in its place, was tried too, with more rounds from any lower start. ", "definitions": "The solution energy is the cell's with the guest, less the host's and that of an atom of the guest's element. Where the host relaxed to a lower state once the guest was taken out, that state is the reference (host_settled_by_eV). The barrier is the path's top over its start, and the top over the element is the sum of those two. Any settling of the glass along the path counts in its top and end. Where the guest's resting place includes the chief moves of a still lower state, which the same cell reached once a guest was taken out in another run, that one is the reference (host_settled_in_another_run_by_eV). An element's reference is its crystal, relaxed in each functional: body-centred cubic Nb. A rate is (kT/h) exp(−barrier/kT), with that prefactor assumed, for a guest that is already at the start. It ignores the hop back, and so is no rate of diffusion. Neighbours lie within 0.45 Å of the sum of the two covalent radii. Charges and volumes are Bader's, and are null where the program warned of unstable basins at or beside the guest, and for Be, whose charges proved erratic. Moments are Hirshfeld's, and in a host that is otherwise no magnet a small one on the cell alone may be an artefact. atoms_near lists those within 3.6 Å of the guest, by their x, y and z from it in Å. band is at the one k-point, and gives each image's distance of the guest from its start in Å, and its energy in eV. Of the other bands, an unfinished one was usually stopped as too high, so its top is no saddle, and one to no well ends under 0.05 eV below its top. band's_warnings are the program's own codes. estimated_change_at_a_relaxed_volume_eV comes from the pressures and the bulk modulus, and isn't included in any value.", "lab_check": "This missed its check. It rests on three loose measurements of Cu's activation energy, with a mark of 25% on average. The last probably includes the energy of solution, and our mean top over the element is 58% under it. We found no value that we could use for amorphous Ta–N, Ta–Si–N, Ti–Si–N, W–N or a carbide. In 32 scored cases in metallic glasses the same barrier was on average 53% off, and too low in all. So these single hops' barriers and rates shouldn't be taken for those of long-range diffusion. No solution energy was checked.", "known_errors": "Sites differ, so in nitrides and carbides a case's mean solution energy has a standard error of about 0.24 eV (34% of its typical size), and its mean barrier one of 0.23 eV (18%). In other hosts those are 0.16 eV (26%) and 0.18 eV (16%). A missed path leaves a barrier too high, and a missed site leaves a solution energy too high and usually its barrier too low. A settling of the glass that no run exposed counts as binding, and leaves a solution energy too low. The later rounds of the search lowered the first round's top by over 0.1 eV in 161 of 791 voids. In 5% of hops the motion across the top is chiefly the host's, so the barrier of the guest's own step may differ. In 15 cases, a search twice as hard from another seed moved 90 solution energies by a mean of 0.24 eV (31% of their mean size): 22 down and 14 up by over 0.1 eV, and at worst by 2.0. It moved 88 barriers by a mean of 0.29 eV (22% of their mean size): 22 down and 24 up by over 0.1 eV, and at worst by 2.5. It moved those 15 cases' mean barriers by a mean of 0.16 eV (12% of their mean size). Going from the one k-point to the mesh moved 1309 barriers of voids and vacancies by a mean of 0.05 eV (5% of their mean size), and a 3×3×3 mesh then moved 16 voids' barriers by a mean of 0.02 eV (1% of their mean size). VASP's r²SCAN, on the same structures, differed from 23 barriers by a mean of 0.005 eV (0.5% of their mean size). The test of a top's order left 13 voids' barriers unchanged, 12 of them in metallic glasses. Three more, in trial cells of nitrides, gave no comparison, as the repeat found a lower start. No larger cell was tried.", "the_host": {"cells": "3 periodic cells with no surface, chosen from four or five for a low energy and no strong Bragg peak, though so small a cell can be partly ordered or demixed. Learned potentials quenched them from the melt (NEP89, under 1 GPa, at about 8 and 10 K/ps; PET-MAD-S 1.6 at about 200 K/ps). The learned PET-MAD-S 1.6 annealed each briefly and kept whichever of 550 or more local disturbances, swaps of unlike atoms among them, lowered it, and r²SCAN relaxed it to about zero stress. Such a glass can still settle further, and a deposited film can be more porous, less pure or crystalline.", "atoms_in_a_cell": {"Al": 30, "C": 40, "Ti": 40}, "in_r²SCAN_without_spin": {"density_g_cm3": 3.9, "one_cell's_rough_bulk_modulus_GPa": 140, "states_at_the_Fermi_level_per_eV_and_atom": 0.38}}, "over_the_voids": {"solution_energy_eV": {"count": 6, "mean": {"PBEsol": 0.0, "RPBE": 0.14}, "r²SCAN's_range": [-0.37], "r²SCAN's_standard_error": 0.19, "methods'_agreement_beyond_0.05_eV": {"on_each_member's_sign": {"agree": 6, "disagree": 0}, "on_each_pair's_order": {"agree": 13, "disagree": 1, "too_close_to_tell": 1}}}, "barrier_eV": {"count": 6, "mean": {"r²SCAN": 1.17, "PBEsol": 1.19, "RPBE": 1.13}, "r²SCAN's_range": [0.41], "r²SCAN's_standard_error": 0.27, "methods'_agreement_beyond_0.05_eV": {"on_each_member's_sign": {"agree": 6, "disagree": 0}, "on_each_pair's_order": {"agree": 14, "disagree": 0, "too_close_to_tell": 1}}}, "top_over_the_element_eV": {"count": 6, "mean": {"r²SCAN": 1.29, "PBEsol": 1.19, "RPBE": 1.26}, "r²SCAN's_range": [0.43], "r²SCAN's_standard_error": 0.28, "methods'_agreement_beyond_0.05_eV": {"on_each_member's_sign": {"agree": 6, "disagree": 0}, "on_each_pair's_order": {"agree": 15, "disagree": 0}}}}, "voids": [{"cell": 1, "solution_energy_eV": {"r²SCAN": -0.37, "PBEsol": -0.5, "RPBE": -0.25}, "barrier_eV": {"r²SCAN": 0.8, "PBEsol": 0.57, "RPBE": 0.71}, "top_over_the_element_eV": {"r²SCAN": 0.43, "PBEsol": 0.07, "RPBE": 0.46}, "end_over_start_eV": {"r²SCAN": 0.58, "PBEsol": 0.53, "RPBE": 0.52}, "log10_of_the_hop's_rate_per_s": {"100 °C": {"r²SCAN": 2.1, "PBEsol": 5.2, "RPBE": 3.3, "spread": 3.1}, "400 °C": {"r²SCAN": 7.2, "PBEsol": 8.9, "RPBE": 7.8, "spread": 1.7}}, "in_r²SCAN": {"start's_distance_from_the_void_Å": 0.5, "at_the_start": {"neighbours": {"Al": {"count": 6, "shortest_Å": 2.66, "mean_Å": 2.86}, "C": {"count": 2, "shortest_Å": 2.19, "mean_Å": 2.37}, "Ti": {"count": 7, "shortest_Å": 2.83, "mean_Å": 3.24}}, "charge_e": null, "moment_μB": 0.0, "atoms_near": "C -0.13 1.89 1.10; C 2.40 -0.47 0.69; Al -0.95 -2.43 -0.57; Al -0.56 0.59 2.61; Al 2.23 -0.47 -1.52; Ti -0.98 2.01 -1.73; Al -2.60 -0.46 1.10; Ti 1.86 1.53 1.60; Al -2.48 -0.42 -1.48; Ti 1.55 -2.48 0.33; Al 1.46 -1.00 2.70; Ti -2.29 2.29 0.88; Ti -1.04 -2.29 2.35"}, "host_atoms_displaced_over_1_Å_at_the_start": {}, "rise_in_the_cell's_pressure_on_insertion_GPa": 1.1, "estimated_change_at_a_relaxed_volume_eV": {"solution_energy": -0.03, "barrier": 0.03}, "at_the_top": {"neighbours": {"Al": {"count": 6, "shortest_Å": 2.6, "mean_Å": 2.85}, "Ti": {"count": 5, "shortest_Å": 2.82, "mean_Å": 3.15}}, "charge_e": null, "moment_μB": 0.0}, "moving_most_across_the_top": "the guest", "at_the_end": {"neighbours": {"Al": {"count": 7, "shortest_Å": 2.58, "mean_Å": 2.82}, "Ti": {"count": 6, "shortest_Å": 2.89, "mean_Å": 3.25}}, "charge_e": null, "moment_μB": 0.0}, "jump_Å": 2.06, "neighbours_left_behind": 7, "other_atoms_that_moved_over_1_Å": ["Al 1.5", "Al 1.4", "Al 1.2", "C 1.1", "Al 1.1"], "band": [[0.0, 0.0], [0.1, 0.03], [0.2, 0.14], [0.8, 0.68], [1.5, 0.81], [1.8, 0.76], [2.1, 0.62]], "other_bands'_tops_eV": ["0.81", "1.37", "1.95 (unfinished)", "2.62 (unfinished)", "1.32 (unfinished)"], "moved_with_spin": false, "rise_in_the_cell's_pressure_from_start_to_top_GPa": -0.65}}, {"cell": 1, "solution_energy_eV": {"PBEsol": 0.34, "RPBE": 0.52}, "barrier_eV": {"r²SCAN": 1.12, "PBEsol": 1.36, "RPBE": 1.16}, "top_over_the_element_eV": {"r²SCAN": 1.83, "PBEsol": 1.7, "RPBE": 1.68}, "end_over_start_eV": {"r²SCAN": 0.47, "RPBE": 0.58}, "log10_of_the_hop's_rate_per_s": {"100 °C": {"r²SCAN": -2.2, "PBEsol": -5.4, "RPBE": -2.8, "spread": 3.2}, "400 °C": {"r²SCAN": 4.8, "PBEsol": 3.0, "RPBE": 4.5, "spread": 1.8}}, "host_settled_in_another_run_by_eV": {"r²SCAN": 0.55}, "in_r²SCAN": {"start's_distance_from_the_void_Å": 2.4, "at_the_start": {"neighbours": {"Al": {"count": 4, "shortest_Å": 2.54, "mean_Å": 2.68}, "C": {"count": 3, "shortest_Å": 2.21, "mean_Å": 2.32}, "Ti": {"count": 6, "shortest_Å": 2.54, "mean_Å": 2.96}}, "charge_e": null, "moment_μB": 0.0}, "host_atoms_displaced_over_1_Å_at_the_start": {"Al": 3, "C": 3, "Ti": 1}, "rise_in_the_cell's_pressure_on_insertion_GPa": 1.67, "estimated_change_at_a_relaxed_volume_eV": {"solution_energy": -0.02, "barrier": -0.03}, "at_the_top": {"neighbours": {"Al": {"count": 7, "shortest_Å": 2.54, "mean_Å": 2.75}, "C": {"count": 2, "shortest_Å": 2.28, "mean_Å": 2.53}, "Ti": {"count": 4, "shortest_Å": 2.65, "mean_Å": 3.02}}, "charge_e": null, "moment_μB": 0.0, "atoms_near": "C 1.40 1.30 1.25; Al -1.45 -1.68 -1.24; Al -1.99 0.94 -1.33; Ti -0.29 1.20 2.35; Ti 2.03 -0.71 1.62; Al 2.48 -0.41 -1.08; Al -1.51 -1.85 1.37; Al 0.83 -2.66 0.02; C -0.08 -0.87 2.65; Al 0.39 -0.60 -2.75; Al 0.57 2.98 0.34; Ti 0.56 2.12 -2.23"}, "moving_most_across_the_top": "Al, 2.7 Å from the guest", "at_the_end": {"neighbours": {"Al": {"count": 7, "shortest_Å": 2.64, "mean_Å": 2.82}, "C": {"count": 2, "shortest_Å": 2.15, "mean_Å": 2.32}, "Ti": {"count": 4, "shortest_Å": 2.67, "mean_Å": 2.88}}, "charge_e": null, "moment_μB": 0.0}, "jump_Å": 2.49, "neighbours_left_behind": 6, "other_atoms_that_moved_over_1_Å": ["Al 1.9", "Al 1.4", "Al 1.4", "C 1.0"], "band": [[0.0, 0.0], [0.3, 0.2], [0.7, 0.5], [1.0, 0.8], [1.3, 1.02], [1.5, 1.05], [1.9, 0.85], [2.3, 0.63], [2.5, 0.58], [2.5, 0.43]], "other_bands'_tops_eV": ["1.14", "1.40", "1.39 (unfinished)", "1.73 (unfinished)", "2.24 (unfinished)"], "moved_with_spin": false, "rise_in_the_cell's_pressure_from_start_to_top_GPa": 0.41}}, {"cell": 2, "solution_energy_eV": {"r²SCAN": 0.62, "PBEsol": 0.62, "RPBE": 0.69}, "barrier_eV": {"r²SCAN": 0.41, "PBEsol": 0.47, "RPBE": 0.44}, "top_over_the_element_eV": {"r²SCAN": 1.02, "PBEsol": 1.09, "RPBE": 1.13}, "end_over_start_eV": {"r²SCAN": 0.04, "PBEsol": 0.21, "RPBE": 0.08}, "log10_of_the_hop's_rate_per_s": {"100 °C": {"r²SCAN": 7.4, "PBEsol": 6.5, "RPBE": 6.9, "spread": 0.9}, "400 °C": {"r²SCAN": 10.1, "PBEsol": 9.6, "RPBE": 9.8, "spread": 0.5}}, "in_r²SCAN": {"start's_distance_from_the_void_Å": 0.2, "at_the_start": {"neighbours": {"Al": {"count": 8, "shortest_Å": 2.56, "mean_Å": 2.78}, "C": {"count": 1, "shortest_Å": 2.34, "mean_Å": 2.34}, "Ti": {"count": 3, "shortest_Å": 2.53, "mean_Å": 2.67}}, "charge_e": null, "moment_μB": 0.0, "atoms_near": "C 1.96 1.27 0.01; Ti 1.63 0.12 -1.93; Al -2.39 0.88 -0.20; Al 0.13 -2.39 -1.08; Al -0.97 0.49 2.43; Al -0.02 -1.95 1.83; Ti 0.39 2.56 0.84; Ti 1.86 0.35 1.98; Al -0.56 2.14 -1.85; Al -1.52 -0.22 -2.45; Al -2.32 -1.74 0.02; Al 2.30 -1.92 0.27"}, "host_atoms_displaced_over_1_Å_at_the_start": {}, "rise_in_the_cell's_pressure_on_insertion_GPa": 1.61, "estimated_change_at_a_relaxed_volume_eV": {"solution_energy": -0.09, "barrier": 0.01}, "at_the_top": {"neighbours": {"Al": {"count": 9, "shortest_Å": 2.51, "mean_Å": 2.86}, "C": {"count": 1, "shortest_Å": 2.81, "mean_Å": 2.81}, "Ti": {"count": 3, "shortest_Å": 2.5, "mean_Å": 2.98}}, "charge_e": null, "moment_μB": 0.0, "atoms_near": "Ti 2.00 0.58 -1.39; Al -2.13 1.30 0.29; Al 0.52 -2.58 -0.37; Al -2.14 -1.48 0.71; Al 0.31 -1.49 2.24; C 2.22 1.64 0.51; Al -0.27 2.55 -1.37; Al -0.74 0.84 2.72; Al -1.65 0.61 -2.40; Al 2.60 -1.52 0.76; Ti 0.67 2.88 1.24; Ti 2.03 0.70 2.43; Al -1.57 -2.20 -1.82"}, "moving_most_across_the_top": "the guest", "at_the_end": {"neighbours": {"Al": {"count": 8, "shortest_Å": 2.51, "mean_Å": 2.75}, "Ti": {"count": 4, "shortest_Å": 2.74, "mean_Å": 2.98}}, "charge_e": null, "moment_μB": 0.0}, "jump_Å": 2.17, "neighbours_left_behind": 5, "other_atoms_that_moved_over_1_Å": ["Al 1.6", "Al 1.2"], "band": [[0.0, 0.0], [0.1, 0.03], [0.3, 0.19], [0.7, 0.3], [1.0, 0.17], [1.2, 0.15], [1.5, 0.21], [1.8, 0.14], [2.1, -0.03], [2.2, -0.07]], "other_bands'_tops_eV": ["0.30", "0.60", "0.74", "0.65 (unfinished)", "1.09 (unfinished)"], "moved_with_spin": false, "rise_in_the_cell's_pressure_from_start_to_top_GPa": -0.1}}, {"cell": 2, "took_the_site_of_a_host_atom": "Al", "solution_energy_eV": {"RPBE": 0.27}, "barrier_eV": {"r²SCAN": 1.3, "PBEsol": 1.31, "RPBE": 1.26}, "top_over_the_element_eV": {"r²SCAN": 1.42, "PBEsol": 1.42, "RPBE": 1.53}, "end_over_start_eV": {"r²SCAN": 0.87, "PBEsol": 0.88, "RPBE": 0.86}, "log10_of_the_hop's_rate_per_s": {"100 °C": {"r²SCAN": -4.7, "PBEsol": -4.8, "RPBE": -4.1, "spread": 0.7}, "400 °C": {"r²SCAN": 3.4, "PBEsol": 3.4, "RPBE": 3.7, "spread": 0.3}}, "in_r²SCAN": {"start's_distance_from_the_void_Å": 3.0, "at_the_start": {"neighbours": {"Al": {"count": 8, "shortest_Å": 2.65, "mean_Å": 2.81}, "C": {"count": 1, "shortest_Å": 2.06, "mean_Å": 2.06}, "Ti": {"count": 3, "shortest_Å": 3.14, "mean_Å": 3.41}}, "charge_e": null, "moment_μB": 0.0, "atoms_near": "C -1.94 0.70 0.10; Al -0.40 -2.26 -1.31; Al 1.88 -1.88 0.55; Al 2.12 1.57 0.75; Al -1.06 2.34 1.16; Al -1.82 0.14 2.15; Al 0.12 2.51 -1.28; Al 1.65 0.74 -2.25; Al 1.46 -0.30 2.60; Ti -2.76 -1.49 -0.02; Al -0.15 -0.68 -3.31; Ti -2.52 1.33 -1.85"}, "host_atoms_displaced_over_1_Å_at_the_start": {"Al": 8}, "rise_in_the_cell's_pressure_on_insertion_GPa": 0.78, "estimated_change_at_a_relaxed_volume_eV": {"solution_energy": -0.02, "barrier": 0.01}, "at_the_top": {"neighbours": {"Al": {"count": 7, "shortest_Å": 2.5, "mean_Å": 2.73}, "C": {"count": 1, "shortest_Å": 2.34, "mean_Å": 2.34}, "Ti": {"count": 5, "shortest_Å": 3.02, "mean_Å": 3.19}}, "charge_e": null, "moment_μB": 0.0}, "moving_most_across_the_top": "C, 3.2 Å from the guest", "at_the_end": {"neighbours": {"Al": {"count": 6, "shortest_Å": 2.53, "mean_Å": 2.71}, "C": {"count": 2, "shortest_Å": 2.32, "mean_Å": 2.54}, "Ti": {"count": 5, "shortest_Å": 2.58, "mean_Å": 2.97}}, "charge_e": null, "moment_μB": 0.0}, "jump_Å": 2.52, "neighbours_left_behind": 5, "other_atoms_that_moved_over_1_Å": ["Al 2.0", "Al 1.1"], "band": [[0.0, 0.0], [0.3, 0.17], [0.5, 0.35], [0.9, 0.56], [1.4, 0.82], [1.5, 1.02], [1.6, 1.19], [1.9, 0.93], [2.2, 0.99], [2.4, 1.02], [2.5, 0.88]], "other_bands'_tops_eV": ["1.19", "1.58", "2.34", "2.68 (unfinished)"], "moved_with_spin": false, "rise_in_the_cell's_pressure_from_start_to_top_GPa": -0.33}}, {"cell": 3, "solution_energy_eV": {"r²SCAN": -0.26, "PBEsol": -0.42, "RPBE": -0.26}, "barrier_eV": {"r²SCAN": 1.04, "PBEsol": 1.2, "RPBE": 0.96}, "top_over_the_element_eV": {"r²SCAN": 0.78, "PBEsol": 0.78, "RPBE": 0.7}, "end_over_start_eV": {"r²SCAN": 0.19, "PBEsol": 0.34, "RPBE": 0.23}, "log10_of_the_hop's_rate_per_s": {"100 °C": {"r²SCAN": -1.2, "PBEsol": -3.3, "RPBE": 0.0, "spread": 3.3}, "400 °C": {"r²SCAN": 5.4, "PBEsol": 4.1, "RPBE": 6.0, "spread": 1.9}}, "in_r²SCAN": {"start's_distance_from_the_void_Å": 0.9, "at_the_start": {"neighbours": {"Al": {"count": 6, "shortest_Å": 2.55, "mean_Å": 2.78}, "C": {"count": 3, "shortest_Å": 2.1, "mean_Å": 2.26}, "Ti": {"count": 5, "shortest_Å": 3.15, "mean_Å": 3.26}}, "charge_e": null, "moment_μB": 0.0, "atoms_near": "C 0.56 -0.02 -2.02; C -0.61 1.46 1.55; C 0.73 1.86 1.46; Al 2.24 0.42 1.13; Al -2.18 -0.09 -1.39; Al 1.99 -1.47 -0.85; Al 0.18 -2.68 0.65; Al -2.45 -1.72 0.69; Al -0.75 -1.11 2.81; Ti -0.99 2.98 0.21; Ti -2.51 0.88 1.74; Ti 2.05 1.55 -1.87; Ti -0.74 1.76 -2.62; C 0.80 0.44 -3.39; C -3.55 -0.18 -0.01; Ti -0.35 -1.61 -3.16"}, "host_atoms_displaced_over_1_Å_at_the_start": {}, "rise_in_the_cell's_pressure_on_insertion_GPa": 1.15, "estimated_change_at_a_relaxed_volume_eV": {"solution_energy": -0.04, "barrier": -0.06}, "at_the_top": {"neighbours": {"Al": {"count": 6, "shortest_Å": 2.55, "mean_Å": 2.95}, "C": {"count": 4, "shortest_Å": 2.2, "mean_Å": 2.24}, "Ti": {"count": 5, "shortest_Å": 2.72, "mean_Å": 3.21}}, "charge_e": null, "moment_μB": 0.0, "atoms_near": "C -0.70 1.69 1.24; C -1.78 0.71 1.13; C 1.90 1.03 -0.59; C -0.62 -0.51 -2.15; Al 0.79 -2.00 -1.37; Ti 0.81 1.19 -2.31; Al 1.35 -1.91 1.49; Ti 0.75 2.84 0.02; Al -1.03 -2.77 0.40; Al 0.78 1.41 2.55; Al -2.79 -0.59 -1.25; Al -1.84 -1.05 2.48; C 1.78 -0.43 2.76; Ti -2.28 2.50 0.01; Ti 3.07 1.10 1.14; C -0.68 2.88 -1.84; Ti 3.16 -0.57 -1.49; C -0.44 0.01 -3.56"}, "moving_most_across_the_top": "the guest", "at_the_end": {"neighbours": {"Al": {"count": 6, "shortest_Å": 2.77, "mean_Å": 2.85}, "C": {"count": 4, "shortest_Å": 2.18, "mean_Å": 2.24}, "Ti": {"count": 5, "shortest_Å": 2.98, "mean_Å": 3.27}}, "charge_e": null, "moment_μB": 0.0}, "jump_Å": 2.04, "neighbours_left_behind": 8, "other_atoms_that_moved_over_1_Å": ["Al 4.2", "Al 2.1"], "band": [[0.0, 0.0], [0.1, 0.72], [0.2, 0.66], [0.8, 1.03], [0.9, 1.07], [1.3], [1.9, 1.03], [2.0, 1.08], [2.1, 0.85], [2.1, 0.52], [2.0, 0.26]], "other_bands'_tops_eV": ["1.23", "1.56", "1.56", "1.56", "1.75 (unfinished)", "2.13 (unfinished)", "2.70 (unfinished)"], "moved_with_spin": false, "rise_in_the_cell's_pressure_from_start_to_top_GPa": 0.65}}, {"cell": 3, "took_the_site_of_a_host_atom": "Al", "doubts": ["Some of these results are doubtful; see the notes after them."], "barrier_eV": {"PBEsol": 2.25, "RPBE": 2.25}, "end_over_start_eV": {"PBEsol": 0.94, "RPBE": 0.83}, "log10_of_the_hop's_rate_per_s": {"100 °C": {"r²SCAN": -19.2, "PBEsol": -17.5, "RPBE": -17.5, "spread": 1.7}, "400 °C": {"r²SCAN": -4.6, "PBEsol": -3.7, "RPBE": -3.7, "spread": 0.9}}, "in_r²SCAN": {"start's_distance_from_the_void_Å": 1.7, "at_the_start": {"neighbours": {"Al": {"count": 4, "shortest_Å": 2.66, "mean_Å": 2.78}, "C": {"count": 3, "shortest_Å": 2.19, "mean_Å": 2.27}, "Ti": {"count": 8, "shortest_Å": 2.76, "mean_Å": 3.08}}, "charge_e": null, "moment_μB": 0.0, "atoms_near": "C -2.16 0.14 0.30; C -0.80 0.09 -2.05; C 1.87 -0.12 -1.53; Al 0.02 -2.63 0.39; Al 2.51 1.08 -0.01; Ti 0.69 1.45 -2.25; Al 0.21 2.75 0.12; Ti -1.99 -1.48 -1.25; Al -0.18 0.40 2.92; Ti -2.23 1.55 -1.25; Ti -2.24 -1.35 1.73; Ti 1.93 -0.94 2.28; Ti 0.75 -1.38 -2.85; Ti 2.53 -1.94 -0.68; Ti -2.10 1.85 1.80"}, "host_atoms_displaced_over_1_Å_at_the_start": {"Al": 4, "C": 2, "Ti": 1}, "rise_in_the_cell's_pressure_on_insertion_GPa": 2.05, "estimated_change_at_a_relaxed_volume_eV": {"solution_energy": -0.12, "barrier": -0.05}, "at_the_top": {"neighbours": {"Al": {"count": 5, "shortest_Å": 2.58, "mean_Å": 2.73}, "C": {"count": 2, "shortest_Å": 2.24, "mean_Å": 2.36}, "Ti": {"count": 6, "shortest_Å": 2.56, "mean_Å": 3.03}}, "charge_e": null, "moment_μB": 0.0}, "moving_most_across_the_top": "Al, 4.1 Å from the guest", "at_the_end": {"neighbours": {"Al": {"count": 7, "shortest_Å": 2.74, "mean_Å": 2.81}, "Ti": {"count": 5, "shortest_Å": 2.75, "mean_Å": 3.04}}, "charge_e": null, "moment_μB": 0.0}, "jump_Å": 3.0, "neighbours_left_behind": 9, "other_atoms_that_moved_over_1_Å": ["Al 3.0", "Al 2.9", "Al 2.9"], "band": [[0.0, 0.0], [0.2, 0.68], [0.6, 1.28], [1.4, 1.73], [1.5, 1.61], [1.9, 2.29], [2.1, 2.38], [2.2, 2.33], [2.4, 1.69], [2.8, 0.84], [3.0, 0.61]], "other_bands'_tops_eV": ["2.68", "2.72", "2.73", "3.01 (unfinished)"], "moved_with_spin": false, "rise_in_the_cell's_pressure_from_start_to_top_GPa": 0.35}, "notes_on_the_results": {"doubts": ["The motion across the top is chiefly that of other atoms, so the barrier of the hopping atom's own step may differ."]}}], "run_times": ["a search for paths on the learned potential PET-MAD-S 1.6 (111 atoms): 6,493 s on 16 vCPUs (AMD EPYC).", "r²SCAN relaxations and elastic bands in our DFT code, for a guest in a void, 15 runs (111 atoms): 43 to 147 s each on one H100.", "searches for saddles and their ends with a learned potential, and not DFT, 6 runs (111 atoms): 62 to 185 s each on one shared H100.", "searches for lower electronic states, and single points in r²SCAN, PBEsol and RPBE, in our DFT code, 6 runs (111 atoms): 67 to 99 s each on one H100.", "a search for paths on the learned potential PET-MAD-S 1.6 (111 atoms): 2,496 s on 4 vCPUs (AMD EPYC).", "r²SCAN relaxation of an element's crystal in our DFT code (1 atoms): 9 s on 8 vCPUs (AMD EPYC).", "PBEsol relaxation of an element's crystal in our DFT code (1 atoms): 7 s on 8 vCPUs (AMD EPYC).", "RPBE relaxation of an element's crystal in our DFT code (1 atoms): 6 s on 8 vCPUs (AMD EPYC).", "searches for lower electronic states, and single points in r²SCAN, PBEsol and RPBE, in our DFT code, 3 runs (110 atoms): 23 to 27 s each on one H200."]}